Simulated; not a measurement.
{"formula": "SiS2", "space_group": "Ibam", "property": "point defect", "of": {"defect": "Cl on S's site"}, "method": {"name": "DD-RSH-CAM supercell at one k-point, with the atoms held where r²SCAN+rVV10 left them after a search in PBEsol, and corrected for its size", "program": "VASP 6.6.1, with our DFT code for the band gap and the permittivities, and pydefect 0.10.1 for the correction", "known_error": "Seventeen donors' levels were 0.19 eV from measured ones on average, but the six deeper than 0.1 eV were 0.4 off and the worst 1.7."}, "notes": ["Charges from +1 to −1 were calculated, in a supercell of 48 atoms whose images lie 11.0 Å apart. There, at one mean-value k-point, away from Γ, VASP relaxed nine defect structures with PBEsol, and then, with r²SCAN+rVV10, the best at each charge that the defect held. A relaxation stops, often at its first step in the second functional, once it is predicted to gain under 4 meV more in the first or 8 meV in the second, and that gain is counted. One that runs out of steps may have up to 50 meV left. The size correction (after Kumagai and Oba) uses a static permittivity of 3.7 to 7.7 by axis.", "Only the nearest neighbours are listed, so longer bonds may be left out.", "The remaining notes are on the crystal's structure and ground state.", "The crystal lies 7 meV per atom above another structure of this formula, one from the Materials Project in space group P2_1/c, whose strongest bonds, judged by their lengths, form layers.", "A real form can lie above another if it is made at high pressure or temperature. DFT can also misrank two forms, as r²SCAN puts rutile above anatase, and hcp Co above bcc.", "The gap in r²SCAN+rVV10 is typically 20 to 30% too narrow, by our tests."], "structure": {"cell": {"a": 5.537, "b": 9.543, "c": 5.524}, "sites": [["Si", "4a", 0, 0, 0.25], ["S", "8j", 0.211, 0.1184, 0]], "relaxed_in": "r²SCAN+rVV10", "starting_structure": "a measured one from the Crystallography Open Database"}, "values": {"host_band_gap_eV": 4.91, "stable_charges": [1, 0, -1], "transition_levels": [{"charges": "+1/0", "above_valence_band_eV": 2.65, "below_conduction_band_eV": 2.26}, {"charges": "0/-1", "above_valence_band_eV": 3.52, "below_conduction_band_eV": 1.39}]}, "ground_state": {"method": "r²SCAN+rVV10", "program": "our DFT code", "energy_above_hull_meV_per_atom": 7, "magnetic_order": "none"}, "notes_on_the_results": {"notes": ["VASP then ran DD-RSH-CAM on three of the defect's structures and on the perfect cell, with the atoms held. Those are the states that were stable in r²SCAN or might become so, and the hybrid hasn't tested any other charge. The valence-band top is the perfect cell's highest level, moved by r²SCAN's step from its k-point to the true top, and the gap of 4.9 eV is DD-RSH-CAM's by our DFT code. DD-RSH-CAM's share of exact exchange falls from 100% at short range to 25% at long range, which is the inverse of the crystal's electronic permittivity, and is half way between at 0.4 Å.", "As the Fermi level rises through the gap, the defect's charge goes from +1 to 0, then −1. (+1/0) lies 2.65 eV above the valence-band top and 2.26 eV below the conduction-band bottom. (0/−1) lies 3.52 eV above the valence-band top and 1.39 eV below the conduction-band bottom.", "Counting from the valence-band top, the study from r²SCAN+rVV10's energies, in HSE06's gap of 3.8 eV, has (+1/0) at 2.00 eV; (0/−1) at 2.89 eV. That puts (+1/0) 1.84 eV and (0/−1) 0.95 eV below HSE06's conduction-band bottom.", "At a charge of +1, it has 2 Si at 2.23 Å, where S had 2 Si at 2.13 Å. At a charge of 0, with one unpaired electron and 52% of the atoms' spin on one Si, it has 1 Si at 2.07 Å, where S had 2 Si at 2.13 Å, and lies 0.6 Å off the site. At a charge of −1, it has 1 Si at 2.07 Å, where S had 2 Si at 2.13 Å, and lies 1.1 Å off the site, and one Si atom has moved 1.0 Å off its site."]}, "run_times": {"this_property": ["Our DFT code, r²SCAN DFPT permittivity and Born charges with their ground state (6 atoms, 72 k-points, further k-points of its own for the field's response): 10 s on 4 vCPUs (AMD EPYC).", "Our DFT code, RPA@r²SCAN dielectric matrix at one q-point with its ground state (6 atoms, 4 k-points, 1,310 empty bands, 150 eV screening cutoff): 7 s on 16 vCPUs (AMD EPYC).", "Our DFT code, DD-RSH-CAM single point (6 atoms, 32 k-points): 6 s on 16 vCPUs (AMD EPYC).", "Our DFT code, DD-RSH-CAM's screened stand-in single point with band energies (6 atoms, 32 k-points, bands at 2 k-points): 13 s on 16 vCPUs (AMD EPYC).", "Our DFT code, r²SCAN single point, 2 runs (6 atoms): 6 s (72 k-points) and 8 s (245 k-points) on 4 vCPUs (AMD EPYC).", "Our DFT code, r²SCAN single point with band energies, 3 runs (6 atoms): from 6 s (72 k-points, bands at 18 k-points) to 11 s (72 k-points, bands at 97 k-points) on 4 vCPUs (AMD EPYC), summing to 24 s.", "Our DFT code, HSE06 single point with band energies (6 atoms, 32 k-points, bands at 2 k-points): 6 s on 16 vCPUs (AMD EPYC).", "Our DFT code, r²SCAN DFPT Γ-point phonons, permittivity and Born charges with their ground state (6 atoms, 72 k-points, further k-points of its own for the field's response): 10 s on 16 vCPUs (AMD EPYC).", "pydefect, finite-size charge corrections, 10 runs: 2 to 3 s each on 4 vCPUs, summing to 25 s.", "Its runs, timed or not, include those on the perfect crystal, and the semilocal search for the defect's structures."]}}